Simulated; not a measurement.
{"formula": "PaHg", "space_group": "P-6m2", "property": "relaxed structure and formation energy", "method": {"name": "r²SCAN", "program": "dft", "known_error": "On compounds of Pa to Cm in our tests, with or without rVV10, it missed over 50 measured formation enthalpies by 0.07 to 0.08 eV per atom and 147 volumes by 2.2% on average. Its competing phases and elements may have used any of our builds. Put on one zero, their energies agreed within 0.13 meV per atom in nine of ten, but about one magnetic run in fifty ended in another state."}, "notes": ["A learned potential took the relaxation's first steps, and DFT finished it. No distortion of lower symmetry was looked for, except any that an order of spins or orbitals brings, so the crystal may be unstable against one.", "The values with spin–orbit coupling rest on a further run, with no atom moved. All the others leave it out. With Pa to Cm we haven't tested the coupling's effect on the formation energy against measurement, and it can differ much between functionals and between programs.", "The hull is built from a list of measured and predicted phases of these elements, in the same method. Most of those were relaxed by a learned potential and then loosely by DFT, which in a few left the potential's cell as it was.", "In our tests the cohesive energies of Th to Cm missed by up to 1 eV per atom.", "The states at the Fermi level are averaged over about 0.1 eV.", "Few compounds of Pa have been made, so a missing competing phase is likelier than usual.", "Protactinium has no stable isotope, so this crystal is radioactive.", "DFT can miss strong correlation in the 5f bands of protactinium, so the real states at the Fermi level may be quite different."], "caution": "Some of these results are doubtful; see the notes after them.", "values": {"formation_energy_eV_per_atom": -0.011, "energy_above_hull_meV_per_atom": 45, "cohesive_energy_eV_per_atom": 3.43, "band_gap_eV": 0.0, "states_at_fermi_level_per_eV_per_atom": 1.45, "unenhanced_sommerfeld_coefficient_mJ_per_K2_per_mol_of_atoms": 3.41, "density_g_per_cm3": 14.9, "volume_Å3_per_atom": 24.05, "magnetic_order": "none", "formation_energy_with_spin_orbit_eV_per_atom": -0.042, "band_gap_with_spin_orbit_eV": 0.0, "states_at_fermi_level_with_spin_orbit_per_eV_per_atom": 1.44, "dimensions_of_bonding": 3, "is_polar": false, "nearest_neighbours_Å": {"Hg–Hg": 3.17, "Pa–Pa": 3.17}, "neighbours": {"Pa": "6 Pa at 3.17 Å and 6 Hg at 3.32 Å [anticuboctahedron]", "Hg": "6 Hg at 3.17 Å and 6 Pa at 3.32 Å [anticuboctahedron]"}, "lowest_mixture_of_other_formulas": [{"formula": "PaHg2", "space_group": "P6/mmm", "share_of_atoms": 0.75, "formation_energy_eV_per_atom": -0.075, "structure_is_by_analogy": true}, {"formula": "Pa", "share_of_atoms": 0.25}], "energy_above_that_mixture_meV_per_atom": 45}, "structure": {"cell": {"a": 3.165, "c": 5.544}, "sites": [["Pa", "1a", 0, 0, 0], ["Hg", "1d", "1/3", "2/3", 0.5]], "relaxed_in": "r²SCAN", "before_relaxation": {"source": "a calculated one from the Open Quantum Materials Database", "space_group": "P-6m2", "cell": {"a": 3.193, "c": 5.556}, "sites": [["Pa", "1a", 0, 0, 0], ["Hg", "1d", "1/3", "2/3", 0.5]]}}, "notes_on_the_results": {"notes": ["The formation energy is relative to tetragonal Pa and solid Hg.", "Learned potentials relaxed some other structures of this formula and put them higher, and DFT didn't calculate them, so one may still be lower. The nearest is in space group P4/mmm, and is estimated to lie about 45 meV per atom higher.", "The relaxed crystal is itself among the listed phases, one from OQMD.", "No lower state came from starting with parallel or opposed spins. The first, coarse run had moments, which died in the relaxation."]}, "run_times": {"relaxation_and_ground_state": ["The learned potential PET-MAD, first guess at the structure, which DFT may not use (2 atoms): 8 s on 4 vCPUs (Intel Xeon).", "r²SCAN single point, 9 runs: from 6 s (2 atoms, 1,352 k-points, light settings) to 33 s (4 atoms, 784 k-points, spin-polarised, light settings) on 4 vCPUs (Intel Xeon), summing to 2.2 min.", "r²SCAN relaxation, 3 runs (2 atoms, 5 steps): from 28 s (5,292 k-points) to 36 s (2,304 k-points, spin-polarised) on 4 vCPUs (Intel Xeon), summing to 93 s.", "r²SCAN single point with band energies (2 atoms, 1,029 k-points, bands at 348 k-points): 10 s on 4 vCPUs (Intel Xeon).", "r²SCAN single point with density of states (2 atoms, 3,564 k-points): 16 s on 4 vCPUs (Intel Xeon).", "r²SCAN+SOC single point with density of states (2 atoms, 3,564 k-points): 12 s on 16 vCPUs (Intel Xeon).", "Together these used 20 vCPU-minutes."]}}